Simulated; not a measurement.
{"formula": "CsMnCl3", "space_group": "R-3m", "property": "orbital make-up of the electronic states", "method": {"name": "r²SCAN+U+rVV10 (U = 1.7 eV on Mn), with Löwdin's projections of the states", "program": "our DFT code", "known_error": "In our tests on eleven compounds of Cr to Ni, VASP's U, which acts on other orbitals than our DFT code's, gave the d states 1 to 9 points more of the valence edge, in one made the lowest empty state another band's, and moved the d states' centre up by up to 0.4 eV and the anion's p down by up to 0.6 in the five where those were compared, while another choice of orbitals often changes a share by 10 to 60% of itself."}, "notes": ["Our DFT code projects the states on free atoms' orbitals, made orthogonal by Löwdin's method, and our own script averages over energy, so counts and shares are approximate.", "A shell's centre is the mean energy of the middle 80% of its filled states, over all its element's atoms, and its marks are the means around their 10% and 90% points. Its count includes its share of the bonds, so a formally empty shell has one too.", "Energies are from the valence-band top, and states are counted down to −12 eV, or −17 for Cs 5p and Cl 3p. A shell may have gaps between its marks, so its centre is a mean and needn't be a level. Weight in a distant band can pull a mark far out, and the centre too.", "The U lowers the filled states of the shell that it acts on and raises the empty ones, so these figures depend on its size.", "The shares of the highest filled and the lowest empty state are means over any states that are degenerate with them. Those within 0.3 eV can differ, since a flatter band nearby can outweigh that state.", "The rest of the states lies in shells that aren't named, such as most elements' outer s, or in no orbital, as between the atoms. Most metals' empty p shells aren't projected on, so their neighbours' counts and shares take in part of that weight.", "The empty d shell of Cs isn't projected on, so the other atoms' shares take in part of that weight.", "These states are calculated without spin–orbit coupling, which would split Cs 5p.", "The remaining notes are on the crystal's structure and ground state.", "In our tests on five chlorides and bromides, the gap in r²SCAN with a U was up to 1.5 eV too narrow.", "r²SCAN+U+rVV10 can choose the wrong magnetic order, or give one to a crystal that really has none."], "structure": {"cell": {"a": 7.239, "c": 27.267}, "sites": [["Cs", "3a", 0, 0, 0], ["Cs", "6c", 0, 0, 0.2196], ["Mn", "3b", 0, 0, 0.5], ["Mn", "6c", 0, 0, 0.3844], ["Cl", "9e", 0.5, 0, 0], ["Cl", "18h", 0.1596, 0.8404, 0.5571]], "relaxed_in": "r²SCAN+U+rVV10 (U = 1.7 eV on Mn)", "starting_structure": "a measured one from the Crystallography Open Database"}, "values": {"filled_shells": {"Cs 5p": {"electrons_per_atom": 6.0, "centre_eV": -6.66, "lower_mark_eV": -6.8, "upper_mark_eV": -6.3}, "Mn 3d": {"electrons_per_atom": 5.2, "centre_eV": -2.75, "lower_mark_eV": -4.0, "upper_mark_eV": -0.6}, "Cl 3p": {"electrons_per_atom": 5.7, "centre_eV": -2.16, "lower_mark_eV": -3.9, "upper_mark_eV": -0.9}}, "shares_within_0.3_eV_of_the_valence_band_top_percent": {"Cl 3p": 63, "Mn 3d": 35, "the rest": 2}, "shares_within_0.3_eV_of_the_conduction_band_bottom_percent": {"Mn 3d": 90, "Cl 3p": 3, "the rest": 7}, "shares_of_the_highest_filled_state_percent": {"Cl 3p": 66, "Mn 3d": 33, "the rest": 1}, "shares_of_the_lowest_empty_state_percent": {"Mn 3d": 87, "Cl 3p": 3, "the rest": 10}}, "ground_state": {"method": "r²SCAN+U+rVV10", "program": "our DFT code", "energy_above_hull_meV_per_atom": 0, "magnetic_order": "antiferromagnetic"}, "notes_on_the_results": {"notes": ["The highest energy at which Cs 5p holds most of the states is −6.53 eV, and the next band begins 1.70 eV above that."]}, "run_times": {"this_property": ["Our DFT code, r²SCAN+U+rVV10 single point with density of states (30 atoms, 4×4×4 k-mesh, 9×9×9 k-mesh for the density of states, spin-polarised): 4.4 min on 16 vCPUs (AMD EPYC)."]}}